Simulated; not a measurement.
{"formula": "K3FeSe3", "space_group": "P2_1/c", "property": "band gap", "method": {"name": "HSE06, without phonons or spin–orbit coupling", "program": "dft", "known_error": "In our tests on 44 magnetic insulators of 3d metals, HSE06 missed the measured gap, mostly an edge of absorption, by 0.7 eV on average, and was usually too wide."}, "notes": ["Whether the gap is direct is judged in the zone of the magnetic cell, which is twice as large as the crystal's primitive cell and folds its bands.", "HSE06 can open a false gap in a magnetic chalcogenide, pnictide or intermetallic compound of V, Cr, Fe, Co or Ni that is really a metal, or make a real gap far too wide: in one of our tests three times the measured one.", "The remaining notes are on the crystal's structure and ground state.", "r²SCAN+rVV10 can choose the wrong magnetic order, or give one to a crystal that really has none."], "values": {"band_gap_eV": 2.44, "gap_type": "indirect, but nearly direct", "least_direct_gap_eV": 2.45}, "structure": {"cell": {"a": 7.99, "b": 12.691, "c": 10.376, "beta": 127.42}, "sites": [["K", "4e", 0.1197, 0.1282, 0.4791], ["K", "4e", 0.149, 0.0786, 0.8948], ["K", "4e", 0.3771, 0.6871, 0.5833], ["Fe", "4e", 0.4377, 0.0581, 0.346], ["Se", "4e", 0.1413, 0.1723, 0.1874], ["Se", "4e", 0.3475, 0.6157, 0.8748], ["Se", "4e", 0.3725, 0.5531, 0.2615]], "relaxed_in": "r²SCAN+rVV10", "starting_structure": "a measured one from the Crystallography Open Database"}, "ground_state": {"method": "r²SCAN+rVV10", "program": "dft", "energy_above_hull_meV_per_atom": 0, "band_gap_eV": 1.5, "magnetic_order": "antiferromagnetic"}, "run_times": {"this_property": ["HSE06 single point with band energies (56 atoms, 4 k-points, bands at 3 k-points, spin-polarised): 3.2 min on 32 vCPUs (AMD EPYC)."]}}